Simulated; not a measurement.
{"formula": "KYCu2P2", "space_group": "P-3m1", "property": "band gap", "method": {"name": "HSE06, without phonons or spin–orbit coupling", "program": "dft", "known_error": "In our tests HSE06 closed several narrow gaps, of up to 0.3 eV, and an optical one of 0.75 eV. A zero can also be false where the real crystal has a lower symmetry."}, "structure": {"cell": {"a": 3.998, "c": 8.698}, "sites": [["K", "1a", 0, 0, 0], ["Y", "1b", 0, 0, 0.5], ["Cu", "2d", "1/3", "2/3", 0.2835], ["P", "2d", "1/3", "2/3", 0.7073]], "relaxed_in": "r²SCAN", "starting_structure": "a calculated one from the Alexandria database"}, "values": {"band_gap_eV": 0.0}, "ground_state": {"method": "r²SCAN", "program": "dft", "energy_above_hull_meV_per_atom": 0, "band_gap_eV": 0.0, "magnetic_order": "none"}, "notes_on_the_results": {"notes": ["The valence and conduction bands overlap, by at least 0.11 eV."]}, "run_times": {"this_property": ["HSE06 single point with band energies (6 atoms, 144 k-points, bands at 3 k-points): 22 s on 16 vCPUs (Intel Xeon)."]}}